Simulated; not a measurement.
{"conductor": "Cu (fcc)", "boundary": "Σ5 (310)[001] symmetric tilt boundary", "disorientation_deg": 36.9, "guest": "W", "series": ["The resistance that guests add to the Σ5 (310)[001] symmetric tilt boundary of Cu (fcc)", "The resistance that W adds to conductors' grain boundaries"], "method": "Landauer transmission at zero bias between two semi-infinite perfect crystals, from plane-wave PAW DFT in our DFT code, in r²SCAN, PBEsol and LAK (the meta-GGA of Lebeda, Aschebrock and Kümmel), all on one structure. The junction's potential comes from a slab of 84 atoms, with about 15 Å or more of each crystal, k-points that span 38 Å or more, a Gaussian smearing of 0.1 eV and no search for lower electronic states. Each crystal's potential comes from a bulk run of its own. The plane waves fade out smoothly around 450 eV in r²SCAN, 360 eV in PBEsol and 570 eV in LAK. The conductance per area, G, is averaged over the electrons' energies at 300 K, with the atoms at rest, and is summed over 941 inequivalent k-points in r²SCAN, which the program refined. With G₁ and G₂ the perfect crystals' ballistic conductances, the specific resistance is 1/G − (1/G₁ + 1/G₂)/2, a formula that takes the arriving electrons' directions to be randomised. 1 fΩ m² is 10⁻¹⁵ Ω m². Those sizes and methods are of the cell with 4.95 guests per nm². The clean boundary has the same cutoffs, in its own repeat.", "structure_found_by": "The clean boundary is flat, ordered and at 0 K. 1,189 trials on interatomic potentials, ranked by the learned potential PET-MAD, proposed its forms. r²SCAN relaxed the best in a periodic bicrystal, whose boundaries are about 12 Å apart, and this is the lowest that ended soundly, or the simplest that ties with it. It was then set between two perfect crystals at r²SCAN's lattice, which were held at the offset of that bicrystal's grains, and r²SCAN relaxed the 17 Å between them again, in a slab with about 7 Å or more of each. At 1.24 guests per nm², a learned potential proposed the guest's sites, r²SCAN relaxed 7 of them, and the lowest sound one was taken. Each denser cell starts from that site in a smaller repeat, with no new search, so it needn't be the lowest form at its coverage, and whether it would form wasn't calculated. Every cell was relaxed as a bicrystal with guests at one of its two boundaries, whose grains could part and slide, and then between perfect crystals as the clean one was. The guests are an ordered array, and not a random one. The dilute guest had no moment over 0.1 μB, so no cell has spin.", "tests": "On 15 ordered grain boundaries in 11 conductors, 25 Å of each crystal in the slab changed the resistance by at most 0.5%. Relaxing a region about 10 Å thicker around each of those boundaries changed its resistance by at most 2%. As a second code, SIESTA with TBtrans repeated 200 of our smaller ordered boundaries in PBEsol, on the same structures and by the same formula. Of those, 95 had a guest, and 183 were drawn at random. It gave no result on 2 more. Our DFT code's whole resistance differed from SIESTA's by a median 1.3%, and by at most 20%. In seven null tests, in which the guest was the host's own atom in a shaken supercell, the resistance came within 1.5% of the clean boundary's, and our margin for a real change is twice that. Without the refined run, what the guests add in the main method moved by a median 0.2% of the clean boundary's resistance, and by at most 3%, in 51 cells of 19 cases. A null test at copper's coherent twin was then 3.6% off, so without that run the margin is 7% at a boundary that reflects under a tenth.", "lab_check": "We found no usable measurement of what a known amount of an impurity adds to a boundary's resistance. On elemental metals' clean boundaries this method missed its lab check, as in earlier studies, since real polycrystals resisted up to several times as much.", "the_dilute_site": {"about": "In r²SCAN, PBEsol and RPBE, on r²SCAN's structures, scaled to each method's lattice, at a fixed length and at 0 K. A negative energy favours the boundary over the guest's lowest site in the bulk. In 20 tests, twice the area moved such an energy by about 0.04 eV on average (3 to 6% of the mean size), and by 0.2 eV at most. The lab check above isn't of these energies.", "sort": "in place of Cu", "distance_from_the_boundary's_plane_A": 0.0, "segregation_energy_eV": {"r²SCAN": -0.72, "PBEsol": -0.72, "RPBE": -0.45}}, "by_coverage": [{"guests_per_nm2": 1.24, "guests'_spacing_along_their_rows_and_between_those_A": [9.1, 8.8], "doubts": ["Some of these results are doubtful; see the notes after them."], "results": {"r²SCAN": {"specific_resistance_fOhm_m2": 0.407, "conductance_per_fOhm_m2": 0.7805, "perfect_crystal's_ballistic_conductance_per_fOhm_m2": 1.14, "percent_of_channels_reflected": 31.8, "program's_estimate_of_the_k_sum's_error_in_the_conductance_percent": 0.8}, "PBEsol": {"specific_resistance_fOhm_m2": 0.409, "conductance_per_fOhm_m2": 0.7806, "perfect_crystal's_ballistic_conductance_per_fOhm_m2": 1.15, "percent_of_channels_reflected": 31.9, "program's_estimate_of_the_k_sum's_error_in_the_conductance_percent": 0.8}, "LAK": {"specific_resistance_fOhm_m2": 0.409, "conductance_per_fOhm_m2": 0.777, "perfect_crystal's_ballistic_conductance_per_fOhm_m2": 1.14, "percent_of_channels_reflected": 31.8, "program's_estimate_of_the_k_sum's_error_in_the_conductance_percent": 0.9}}, "clean_boundary's_specific_resistance_fOhm_m2": {"r²SCAN": 0.153, "PBEsol": 0.151, "LAK": 0.157}, "added_resistance_fOhm_m2": {"r²SCAN": 0.254, "PBEsol": 0.258, "LAK": 0.252}, "added_as_percent_of_the_clean": {"r²SCAN": 167, "PBEsol": 171, "LAK": 161}, "agreement": "All 3 methods with a value have it raise the resistance, by 161% to 171%.", "in_r²SCAN": {"guest's_neighbours_within_1.25_times_its_shortest_bonds_A": {"Cu": [2.63, 2.63, 2.67, 2.67, 2.67, 2.67, 2.81, 2.81, 2.81, 2.81, 2.81, 2.81, 2.86, 2.86]}, "widening_over_the_clean_boundary_A": 0.03, "grains'_slide_from_the_start_A": 0.0, "largest_change_in_a_distance_under_3.5_A_from_the_start_A": 0.03, "guest's_Bader_charge_e": 0.66}, "notes_on_the_results": {"doubts": ["In r²SCAN and PBEsol and LAK this cell or the clean one lacks the second, refined self-consistent run, so their difference is less sure."]}}, {"guests_per_nm2": 2.47, "guests'_spacing_along_their_rows_and_between_those_A": [6.7, 6.1], "doubts": ["Some of these results are doubtful; see the notes after them."], "results": {"r²SCAN": {"specific_resistance_fOhm_m2": 0.641, "conductance_per_fOhm_m2": 0.6604, "perfect_crystal's_ballistic_conductance_per_fOhm_m2": 1.15, "percent_of_channels_reflected": 42.3, "program's_estimate_of_the_k_sum's_error_in_the_conductance_percent": 0.8}, "PBEsol": {"specific_resistance_fOhm_m2": 0.635, "conductance_per_fOhm_m2": 0.664, "perfect_crystal's_ballistic_conductance_per_fOhm_m2": 1.15, "percent_of_channels_reflected": 42.2, "program's_estimate_of_the_k_sum's_error_in_the_conductance_percent": 0.8}, "LAK": {"specific_resistance_fOhm_m2": 0.647, "conductance_per_fOhm_m2": 0.6572, "perfect_crystal's_ballistic_conductance_per_fOhm_m2": 1.14, "percent_of_channels_reflected": 42.5, "program's_estimate_of_the_k_sum's_error_in_the_conductance_percent": 0.8}}, "clean_boundary's_specific_resistance_fOhm_m2": {"r²SCAN": 0.153, "PBEsol": 0.151, "LAK": 0.157}, "added_resistance_fOhm_m2": {"r²SCAN": 0.489, "PBEsol": 0.484, "LAK": 0.49}, "added_as_percent_of_the_clean": {"r²SCAN": 320, "PBEsol": 320, "LAK": 312}, "agreement": "All 3 methods with a value have it raise the resistance, by 312% to 320%.", "in_r²SCAN": {"guest's_neighbours_within_1.25_times_its_shortest_bonds_A": {"Cu": [2.62, 2.62, 2.66, 2.66, 2.66, 2.66, 2.8, 2.8, 2.84, 2.84, 2.84, 2.84, 2.84, 2.85]}, "widening_over_the_clean_boundary_A": 0.04, "grains'_slide_from_the_start_A": 0.0, "largest_change_in_a_distance_under_3.5_A_from_the_start_A": 0.09, "guest's_Bader_charge_e": 0.67}, "notes_on_the_results": {"doubts": ["In r²SCAN and PBEsol and LAK this cell or the clean one lacks the second, refined self-consistent run, so their difference is less sure."]}}, {"guests_per_nm2": 4.95, "guests'_spacing_along_their_rows_and_between_those_A": [3.6, 5.6], "doubts": ["Some of these results are doubtful; see the notes after them."], "results": {"r²SCAN": {"specific_resistance_fOhm_m2": 0.968, "conductance_per_fOhm_m2": 0.5429, "perfect_crystal's_ballistic_conductance_per_fOhm_m2": 1.14, "percent_of_channels_reflected": 52.6, "program's_estimate_of_the_k_sum's_error_in_the_conductance_percent": 0.7}, "PBEsol": {"specific_resistance_fOhm_m2": 0.955, "conductance_per_fOhm_m2": 0.5476, "perfect_crystal's_ballistic_conductance_per_fOhm_m2": 1.15, "percent_of_channels_reflected": 52.3, "program's_estimate_of_the_k_sum's_error_in_the_conductance_percent": 0.7}, "LAK": {"specific_resistance_fOhm_m2": 0.998, "conductance_per_fOhm_m2": 0.5336, "perfect_crystal's_ballistic_conductance_per_fOhm_m2": 1.14, "percent_of_channels_reflected": 53.2, "program's_estimate_of_the_k_sum's_error_in_the_conductance_percent": 0.7}}, "clean_boundary's_specific_resistance_fOhm_m2": {"r²SCAN": 0.153, "PBEsol": 0.151, "LAK": 0.157}, "added_resistance_fOhm_m2": {"r²SCAN": 0.816, "PBEsol": 0.804, "LAK": 0.841}, "added_as_percent_of_the_clean": {"r²SCAN": 534, "PBEsol": 532, "LAK": 536}, "agreement": "All 3 methods with a value have it raise the resistance, by 532% to 536%.", "in_r²SCAN": {"guest's_neighbours_within_1.25_times_its_shortest_bonds_A": {"Cu": [2.63, 2.63, 2.65, 2.65, 2.65, 2.65, 2.83, 2.83, 2.83, 2.83, 2.84, 2.84, 2.87, 2.87]}, "widening_over_the_clean_boundary_A": 0.1, "grains'_slide_from_the_start_A": 0.0, "largest_change_in_a_distance_under_3.5_A_from_the_start_A": 0.07, "guest's_Bader_charge_e": 0.72}, "notes_on_the_results": {"doubts": ["In r²SCAN and PBEsol and LAK this cell or the clean one lacks the second, refined self-consistent run, so their difference is less sure."]}}], "the_boundary": {"about": "In r²SCAN, for the clean boundary in the periodic bicrystal. A bond joins atoms within 3.05 Å. An atom is disturbed if its neighbours lie, as a root mean square, over a tenth of the shortest bond from their places in either grain.", "lattice_constants_A": [3.576, 3.576, 3.576], "energy_J_m2": 0.972, "excess_volume_A3_per_A2": 0.33, "repeat's_area_A2": 20.2, "the_boundary's_plane_is": "a mirror", "disturbed_atoms_per_nm2": 29.7, "net_bonds_missing_per_nm2": 14.8, "shortest_distances_A": {"bicrystal": {"Cu–Cu": 2.29}, "bulk": {"Cu–Cu": 2.53}}}, "structure_at_4.95_guests_per_nm2": {"guest's_place_among_the_atoms_between_counted_from_0": 15, "repeat_in_the_plane_A": [[3.5757, 0.0, 0.0], [0.0, 5.6536, 0.0]], "lower_crystal": {"fills_the_heights_below_A": 2.977, "vectors_A": [[-3.5757, 0.0, 0.0], [0.0, -5.6536, 0.0], [1.7878, -1.6961, 0.5654]], "atoms_A": [["Cu", 0.895, 0.854, 5.521]]}, "atoms_between_A": [["Cu", 0.895, 1.985, 3.26], ["Cu", 2.683, 0.289, 3.819], ["Cu", 0.895, 4.245, 4.387], ["Cu", 2.683, 2.548, 4.958], ["Cu", 0.895, 0.85, 5.517], ["Cu", 2.683, 4.811, 6.072], ["Cu", 0.895, 3.103, 6.648], ["Cu", 2.683, 1.406, 7.219], ["Cu", 0.895, 5.368, 7.772], ["Cu", 2.683, 3.695, 8.313], ["Cu", 0.895, 1.945, 8.919], ["Cu", 2.683, 0.288, 9.53], ["Cu", 0.895, 4.261, 10.048], ["Cu", 2.683, 2.535, 10.458], ["Cu", 2.683, 4.697, 11.621], ["W", 0.895, 0.968, 11.621], ["Cu", 2.683, 2.534, 12.784], ["Cu", 0.895, 4.26, 13.194], ["Cu", 2.683, 0.288, 13.712], ["Cu", 0.895, 1.945, 14.323], ["Cu", 2.683, 3.695, 14.929], ["Cu", 0.895, 5.368, 15.47], ["Cu", 2.683, 1.406, 16.023], ["Cu", 0.896, 3.103, 16.594], ["Cu", 2.683, 4.811, 17.169], ["Cu", 0.896, 0.85, 17.725], ["Cu", 2.683, 2.548, 18.284], ["Cu", 0.896, 4.245, 18.855], ["Cu", 2.683, 0.29, 19.423], ["Cu", 0.896, 1.986, 19.982]], "upper_crystal": {"fills_the_heights_above_A": 20.265, "vectors_A": [[3.5757, 0.0, 0.0], [0.0, 5.6536, 0.0], [-1.7878, 1.6961, 0.5654]], "atoms_A": [["Cu", 0.896, 0.854, 17.721]]}}, "run_times": ["r²SCAN relaxation between two leads, in our DFT code (54 atoms): 11 s on one H200.", "r²SCAN relaxation of a bicrystal and its third vector, in our DFT code, 2 runs (80 to 160 atoms): 85 to 101 s each on 32 vCPUs (AMD EPYC, Intel Xeon).", "r²SCAN relaxation of a bicrystal and its third vector, in our DFT code, 2 runs (80 to 160 atoms): 12 s each on one H200.", "r²SCAN relaxation between two leads, in our DFT code, 2 runs (108 to 216 atoms): 14 to 32 s each on one H100.", "r²SCAN transmission in our DFT code, 4 runs (84 to 336 atoms): 52 to 241 s each on one H100.", "PBEsol transmission in our DFT code, 3 runs (84 to 336 atoms): 60 to 237 s each on one H100.", "LAK transmission in our DFT code, 3 runs (84 to 336 atoms): 71 to 302 s each on one H100.", "PBEsol transmission in our DFT code (84 atoms): 1,316 s on 32 vCPUs (Intel Xeon).", "LAK transmission in our DFT code (84 atoms): 3,727 s on 32 vCPUs (Intel Xeon).", "r²SCAN relaxation of a bicrystal and its third vector, in our DFT code, 2 runs (40 atoms): 17 to 102 s each on 16 vCPUs (AMD EPYC).", "r²SCAN relaxation between two leads, in our DFT code (54 atoms): 78 s on 32 vCPUs (Intel Xeon)."]}